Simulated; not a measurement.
{"formula": "TlSbTeSe", "space_group": "R3m", "property": "Bader charges", "method": {"name": "r²SCAN+rVV10, with Bader's analysis of the density", "program": "our DFT code", "known_error": "In our tests on over 100 crystals, our DFT code's and VASP's mean charges of an element differed by 0.01 e in the median, and by about 0.3 e at most, in perchlorates, where our DFT code's match a calculation with all the electrons."}, "notes": ["A Bader charge is not an oxidation state: in a salt it's usually smaller, and in an alloy it also counts how the atoms share the space.", "Our own script averages the atoms' charges, and gives any maximum of the density on a bond between two like atoms of a non-metal or metalloid to those atoms.", "The values leave out spin–orbit coupling.", "The remaining notes are on the crystal's structure and ground state.", "Without spin–orbit coupling, a narrow gap in r²SCAN+rVV10 of a compound of Sb, Te, Hg or Tl can be too wide as well as too narrow.", "With spin–orbit coupling a gap in r²SCAN+rVV10 is usually too narrow, so it needn't be nearer the real one than the gap without."], "structure": {"cell": {"a": 4.296, "c": 23.159}, "sites": [["Tl", "3a", 0, 0, 0], ["Sb", "3a", 0, 0, 0.4853], ["Te", "3a", 0, 0, 0.2274], ["Se", "3a", 0, 0, 0.75]], "relaxed_in": "r²SCAN+rVV10", "starting_structure": "a calculated one from the Open Quantum Materials Database"}, "values": {"mean_charges_e": {"Tl": 0.49, "Sb": 0.82, "Te": -0.52, "Se": -0.79}, "mean_basin_volumes_Å3": {"Tl": 30.8, "Sb": 24.2, "Te": 38.0, "Se": 30.4}}, "ground_state": {"method": "r²SCAN+rVV10", "program": "our DFT code", "energy_above_hull_meV_per_atom": 5, "magnetic_order": "none"}, "run_times": {"this_property": ["Our DFT code, r²SCAN+rVV10 single point with Bader charges (4 atoms, 392 k-points): 14 s on 4 vCPUs (Intel Xeon)."]}}